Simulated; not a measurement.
{"formula": "Sc4ZrPt5", "space_group": "P4/mmm", "property": "optical response and colour of a metal", "method": {"name": "r²SCAN", "program": "dft", "known_error": "In our tests on 21 metals, its reflectance near 633 nm missed the measured one by 4 percentage points in the median, but by 19 to 28 in copper, TiN and AuAl₂, and in an earlier test by 38 in VN."}, "notes": ["The spectrum is that of independent particles, without local fields or spin–orbit coupling. The free electrons' damping isn't calculated, but taken as 0.1 eV. The transitions between bands are smeared by 0.1 eV, and their lifetimes, which would smooth peaks and dips, are left out.", "A reflectance is a flat surface's at normal incidence, and the colour is that of its mirror reflection in daylight. They and ε are means over polarisations. The film is free-standing and has that mean ε, and the sunlight is AM1.5G. The sphere is far smaller than the wavelength, and a value for a range is a mean over photon energy. The dip is the lowest clear local minimum from 390 to 750 nm, and its place is only rough.", "The lowest plasmon is taken as the first energy at which ε₁ rises through zero with an ε₂ under 2, or under 5 if that zero is sharp. The strongest peak of energy loss can lie far higher."], "structure": {"cell": {"a": 3.282, "c": 16.603}, "sites": [["Sc", "2g", 0, 0, 0.2039], ["Sc", "2g", 0, 0, 0.4011], ["Zr", "1a", 0, 0, 0], ["Pt", "1d", 0.5, 0.5, 0.5], ["Pt", "2h", 0.5, 0.5, 0.104], ["Pt", "2h", 0.5, 0.5, 0.3032]], "relaxed_in": "r²SCAN", "starting_structure": "a calculated one from the Alexandria database"}, "values": {"unscreened_plasma_energy_of_free_electrons_eV": 6.41, "least_unscreened_plasma_energy_over_polarisations_eV": 5.58, "polarisation_of_plasmon_and_onset": "across c", "lowest_plasmon_eV": 2.68, "interband_onset_eV": null, "width_of_clear_window_above_plasmon_eV": 0.0, "reflectance_percent": {"450 nm": 17, "550 nm": 58, "633 nm": 63, "650 nm": 65}, "permittivity_at_633_nm": {"ε1": -7.3, "ε2": 7.9}, "dip_in_reflectance": {"wavelength_nm": 430, "reflectance_percent": 14}, "interband_ε2": {"0.5 eV": 37, "0.75 eV": 15, "1 eV": 11, "1.25 eV": 13, "1.5 eV": 9.7, "2 eV": 7.4, "3 eV": 2.6, "5 eV": 19}, "plasmonic_quality_−ε1/ε2_at_633_nm": 0.92, "colour_CIELAB": {"L*": 80, "a*": -7, "b*": 43, "C*": 44}, "sunlight_absorbed_by_an_opaque_piece_percent": 33, "daylight_through_a_10_nm_film_percent": 53, "width_of_hyperbolic_range_eV": 0.0, "absorption_of_a_small_sphere_in_water_um2_per_um3": {"400 to 700 nm": 33, "700 to 1350 nm": 4.6}, "mean_interband_ε2_from_800_to_2500_nm": 15}, "ground_state": {"method": "r²SCAN", "program": "dft", "energy_above_hull_meV_per_atom": 62, "magnetic_order": "none"}, "notes_on_the_results": {"notes": ["The free electrons' plasma energy is 6.41 eV (6.8 across c and 5.6 along c). The plasmon is given for light polarised across c, where the crystal conducts best. With the transitions between bands, the lowest plasmon lies at 2.68 eV, where that polarisation's ε₁ rises through zero and ε₂, with the free electrons' part, is 2.9. With such a loss a zero counts only if its width is under a fifth of its energy, and this one's width is 0.43 eV. By axis, the lowest plasmons are: 2.68 eV across c and none under 8 eV (a zero at 2.68 eV is too damped) along c.", "Up to 8 eV, the mean ε₂ of the transitions between bands has a local peak of 21 at 4.8 eV. For light polarised across c, the ε₂ of the transitions between bands is already over 1 at 0.3 eV, the lowest energy that is looked at, so no onset is given. It is over 1 at the plasmon, so no clear window, in which it would stay under 1, opens there.", "Between 0.5 and 5 eV, a small sphere of it in water absorbs with its most prominent peak at 2.49 eV, where its cross-section for each volume is 63 μm² per μm³ and ε is −2.3 + 3.8i. The sphere's plasmon needs ε₁ near −3.5 and a small ε₂.", "From 4.92 eV to 4.98 eV, ε₁ is negative for one polarisation and positive for another. But to count as hyperbolic it has to be larger in size than ε₂ in both, and no such range is 0.05 eV wide. Within that stretch it comes nearest at 4.95 eV, where ε is −0.70 + 20i across c and 0.77 + 20i along c."]}, "run_times": {"this_property": ["r²SCAN single point with independent-particle optics (10 atoms, 507 k-points, 181 bands, k·p interpolation between the k-points): 2.8 min on 4 vCPUs (AMD EPYC)."]}}